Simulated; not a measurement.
{"formula": "Sr2MgRuO6", "space_group": "Fm-3m", "property": "orbital make-up of the electronic states", "method": {"name": "r²SCAN, with Löwdin's projections of the states", "program": "our DFT code", "known_error": "In our tests on 61 crystals, our DFT code and VASP agreed within 0.05 eV on a centre and 1 point on a share nine times in ten, but another choice of orbitals often changes a share by 10 to 60% of itself, and typically moves a centre by 0.1 eV, or by 0.3 for an early metal's d and 0.7 for a metal's p."}, "notes": ["Our DFT code projects the states on free atoms' orbitals, made orthogonal by Löwdin's method, and our own script averages over energy, so counts and shares are approximate.", "A shell's centre is the mean energy of the middle 80% of its filled states, over all its element's atoms, and its marks are the means around their 10% and 90% points. Its count includes its share of the bonds, so a formally empty shell has one too.", "What a shell has below the lowest energy that is counted, as in the 2s bands of N, O and F, is left out, so its count can be short.", "Energies are from the Fermi level, and states are counted down to −12 eV. A shell may have gaps between its marks, so its centre is a mean and needn't be a level. Weight in a distant band can pull a mark far out, and the centre too.", "Densities of states are of both spins, and are converged to about 5%, except beside narrow peaks and in dips. Those at the Fermi level are averaged over about 0.1 eV, so beside a steep edge they take in its tail.", "The rest of the states lies in shells that aren't named, such as most elements' outer s, or in no orbital, as between the atoms. Most metals' empty p shells aren't projected on, so their neighbours' counts and shares take in part of that weight.", "The empty d shell of Sr is projected on for the shares, and not for the counts.", "The d shell of Sr is wide enough to take in part of the neighbours' states, so its weight at the Fermi level can be too high.", "The remaining notes are on the crystal's structure and ground state.", "Without a U, r²SCAN can turn an insulating oxide or halide with moments into a metal.", "r²SCAN can give a metal moments that are too large, or that the real one lacks, and can choose the wrong order."], "caution": "The crystal's structure or ground state is in some doubt; see the notes after the results.", "structure": {"cell": {"a": 7.853}, "sites": [["Sr", "8c", 0.25, 0.25, 0.25], ["Mg", "4a", 0, 0, 0], ["Ru", "4b", 0.5, 0.5, 0.5], ["O", "24e", 0.2576, 0, 0]], "relaxed_in": "r²SCAN", "starting_structure": "a calculated one from the Open Quantum Materials Database"}, "values": {"filled_shells": {"Ru 4d": {"electrons_per_atom": 5.4, "centre_eV": -5.1, "lower_mark_eV": -6.3, "upper_mark_eV": -0.7}, "O 2p": {"electrons_per_atom": 5.1, "centre_eV": -2.78, "lower_mark_eV": -5.7, "upper_mark_eV": -1.0}}, "states_at_the_fermi_level_per_eV_per_atom": 0.33, "mean_states_per_eV_per_atom_in_ranges_from_the_fermi_level": {"−1.5 to 0 eV": 0.54, "−0.3 to 0 eV": 0.37, "0 to 0.3 eV": 0.29, "0 to 1.5 eV": 0.24}, "shares_at_the_fermi_level_percent": {"O 2p": 56, "Ru 4d": 37, "Sr 4d": 4, "the rest": 3}, "states_at_the_fermi_level_per_eV_per_atom_of_its_element": {"Sr 4d": 0.059, "Ru 4d": 1.22, "O 2p": 0.31}}, "ground_state": {"method": "r²SCAN", "program": "our DFT code", "energy_above_hull_meV_per_atom": 0, "magnetic_order": "ferromagnetic"}, "notes_on_the_results": {"notes": ["Within 1.5 eV of the Fermi level the density of states, per eV and atom and averaged over about 0.1 eV, is highest (1.24) at the lower end of that range. Within 1.5 eV of the Fermi level it is lowest (0.032) at +0.50 eV.", "The remaining notes are on the crystal's structure and ground state.", "The Ru ions lie on a symmetry axis and, by a rough count from the net moment, may have their d level partly filled. Uniform strains that split it led to no clearly lower state, but no run started from a Jahn–Teller distortion that alternates from ion to ion. So r²SCAN could have missed a gap that needs such a distortion, or an order of the orbitals or charges.", "The ground state leaves out spin–orbit coupling, which is strong on Ru, and can change or remove the moments, and with them the order and any gap."]}, "run_times": {"this_property": ["Our DFT code, r²SCAN single point with density of states, 2 runs (10 atoms, 8×8×8 k-mesh, 15×15×15 k-mesh for the density of states, spin-polarised): 14 to 17 s each on 16 vCPUs.", "Of these, the runs added for the analysis of the shells (methods run: r²SCAN) used 3.7 vCPU-minutes.", "Of these, the runs added for the analysis of the Fermi level (methods run: r²SCAN) used 4.5 vCPU-minutes.", "A calculation may also rest on runs that weren't added for it."]}}